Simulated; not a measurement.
{"formula": "ScAl3", "space_group": "Pm-3m", "property": "relaxed structure and ground state", "method": {"name": "r²SCAN0", "program": "dft", "in_general": "The crystal is relaxed with density functional theory in a plane-wave PAW code, using r²SCAN0, a hybrid of r²SCAN with a quarter of exact exchange, with spin. DFT starts from a learned potential's guess (PET-MAD or PET-OMat) where that lies near the starting structure, and from the starting structure too where the guess goes far. A few collinear magnetic orders are tried wherever a moment survives, and the relaxation keeps the starting symmetry unless such an order lowers it. All this is at 0 K, for perfectly ordered crystals, without zero-point energy, spin–orbit coupling, a Hubbard U or long-range dispersion forces. Here r²SCAN relaxes each crystal first and searches its magnetic orders. r²SCAN0 then relaxes it again on a coarser k-mesh, and its energy is corrected to the usual mesh by the change that r²SCAN shows between the two. In HSE06, where we tested it, that leaves an error of about 2 meV per atom in an insulator, and up to 20 in a metal. Where both functionals give a crystal no moments and a gap of over 0.15 eV, and r²SCAN shows that the coarser mesh displaces its structure, that is corrected in the same way."}, "notes": ["r²SCAN0 began from r²SCAN's result, and ran on a coarser k-mesh. Its energy is corrected to the usual mesh by the change that r²SCAN shows between the two, which in a metal leaves it uncertain by 5 to 20 meV per atom."], "values": {"volume_Å3_per_atom": 16.96, "density_g_per_cm3": 3.08, "formation_energy_eV_per_atom": -0.501, "band_gap_eV": 0.0, "magnetic_order": "none"}, "structure": {"cell": {"a": 4.079}, "sites": [["Sc", "1a", 0, 0, 0], ["Al", "3c", 0, 0.5, 0.5]], "relaxed_in": "r²SCAN0", "starting_structure": "a calculated one from the Materials Project", "before_relaxation": {"space_group": "Pm-3m", "cell": {"a": 4.088}, "sites": [["Sc", "1a", 0, 0, 0], ["Al", "3c", 0, 0.5, 0.5]]}}, "notes_on_the_results": {"notes": ["Relaxed ScAl₃: space group Pm-3m, 4 atoms in the primitive cell, 16.96 Å³ per atom, 3.08 g/cm³", "Neighbours: Sc has 12 Al at 2.88 Å [cuboctahedron]. Al has 4 Sc at 2.88 Å and 8 Al at 2.88 Å [cuboctahedron].", "Formation energy: −0.501 eV per atom, from hcp Sc (space group P6_3/mmc, ferromagnetic in the lowest state that our search found in r²SCAN0, unlike the real metal) and fcc Al (space group Fm-3m).", "Magnetism: no moments.", "r²SCAN had relaxed the crystal to 17.05 Å³ per atom.", "Band gap (r²SCAN0): none, so it is a metal."]}, "run_times": {"this_calculation": ["r²SCAN single point, 5 runs (4 atoms): from 1 s (500 k-points, spin-polarised, light settings) to 5 s (128 k-points, spin-polarised) on 4 vCPUs (AMD EPYC), summing to 11 s.", "r²SCAN relaxation, 2 runs (4 atoms, 4 steps): 2 s (9×9×9 k-mesh) and 6 s (3,456 k-points) on 4 vCPUs (AMD EPYC).", "r²SCAN0 relaxation (4 atoms, 500 k-points, 4 steps): 43 s on 16 vCPUs (AMD EPYC).", "Together these used 13 vCPU-minutes."]}}